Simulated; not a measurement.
{"formula": "La2Rh4ZnSi3", "space_group": "P-4m2", "property": "optical response and colour of a metal", "method": {"name": "r²SCAN", "program": "dft", "known_error": "In our tests on 21 metals, its reflectance near 633 nm missed the measured one by 4 percentage points in the median, but by 19 to 28 in copper, TiN and AuAl₂, and in an earlier test by 38 in VN."}, "notes": ["The spectrum is that of independent particles, without local fields or spin–orbit coupling. The free electrons' damping isn't calculated, but taken as 0.1 eV. The transitions between bands are smeared by 0.1 eV, and their lifetimes, which would smooth peaks and dips, are left out.", "A reflectance is a flat surface's at normal incidence, and the colour is that of its mirror reflection in daylight. They and ε are means over polarisations. The film is free-standing and has that mean ε, and the sunlight is AM1.5G. The sphere is far smaller than the wavelength, and a value for a range is a mean over photon energy. The dip is the lowest clear local minimum from 390 to 750 nm, and its place is only rough.", "r²SCAN misplaces the f levels of La, so the transitions from or to them are unreliable.", "The lowest plasmon is taken as the first energy at which ε₁ rises through zero with an ε₂ under 2, or under 5 if that zero is sharp. The strongest peak of energy loss can lie far higher. Over 8 eV ε₁ often grazes zero, so the plasmon can be many eV wide, and another zero could have counted. Its energy hasn't been tested against measurement."], "values": {"unscreened_plasma_energy_of_free_electrons_eV": 3.71, "least_unscreened_plasma_energy_over_polarisations_eV": 2.42, "polarisation_of_plasmon_and_onset": "across c", "lowest_plasmon_eV": 15.14, "interband_onset_eV": null, "reflectance_percent": {"450 nm": 45, "550 nm": 50, "633 nm": 53, "650 nm": 53}, "permittivity_at_633_nm": {"ε1": -1.3, "ε2": 16}, "dip_in_reflectance": {"wavelength_nm": 470, "reflectance_percent": 44}, "interband_ε2": {"0.5 eV": 64, "0.75 eV": 48, "1 eV": 40, "1.25 eV": 26, "1.5 eV": 23, "2 eV": 16, "3 eV": 13, "5 eV": 7.8}, "plasmonic_quality_−ε1/ε2_at_633_nm": 0.08, "colour_CIELAB": {"L*": 76, "a*": 0, "b*": 5, "C*": 5}, "sunlight_absorbed_by_an_opaque_piece_percent": 43, "daylight_through_a_10_nm_film_percent": 29, "width_of_hyperbolic_range_eV": 0.0, "absorption_of_a_small_sphere_in_water_um2_per_um3": {"400 to 700 nm": 18, "700 to 1350 nm": 5.7}, "mean_interband_ε2_from_800_to_2500_nm": 38}, "structure": {"cell": {"a": 4.203, "c": 10.022}, "sites": [["La", "2g", 0, 0.5, 0.2544], ["Rh", "1a", 0, 0, 0], ["Rh", "1b", 0.5, 0.5, 0], ["Rh", "2g", 0, 0.5, 0.6344], ["Zn", "1c", 0.5, 0.5, 0.5], ["Si", "1d", 0, 0, 0.5], ["Si", "2g", 0, 0.5, 0.8768]], "relaxed_in": "r²SCAN", "starting_structure": "a calculated one from the Alexandria database"}, "ground_state": {"method": "r²SCAN", "program": "dft", "energy_above_hull_meV_per_atom": 38, "magnetic_order": "none"}, "notes_on_the_results": {"notes": ["The free electrons' plasma energy is 3.71 eV (4.2 across c and 2.4 along c). The plasmon is given for light polarised across c, where the crystal conducts best. That polarisation's ε₁ first rises through zero at 1.37 eV, but with an ε₂ of 24 that is too damped to count as a plasmon. The lowest zero that is sharp, or has little loss, is the plasmon at 15.14 eV.", "For light polarised across c, the ε₂ of the transitions between bands is already over 1 at 0.3 eV, the lowest energy that is looked at, so no onset is given. A clear window, in which it stays under 1 just above the plasmon, is looked for only where the plasmon lies under 5 eV.", "The absorption of a small sphere of it in water has no strong, clear peak between 0.5 and 5 eV, but rises to 51 μm² per μm³ by 5 eV. The sphere's plasmon needs ε₁ near −3.5 and a small ε₂.", "From 5.15 eV to 6.52 eV, ε₁ is negative for one polarisation and positive for another, and that is the widest of several such stretches. But to count as hyperbolic it has to be larger in size than ε₂ in both, and no such range is 0.05 eV wide. Within that stretch it comes nearest at 5.99 eV, where ε is 0.83 + 6.0i across c and −0.81 + 5.7i along c."]}, "run_times": {"this_property": ["r²SCAN single point with independent-particle optics (10 atoms, 300 k-points, 75-point k-mesh for the optics, 157 bands, k·p interpolation between the k-points): 2.1 min on 4 vCPUs (Intel Xeon)."]}}